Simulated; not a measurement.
{"formula": "Ti2Ni2InSb", "space_group": "I-42d", "property": "electronic permittivity and Born charges", "method": {"name": "HSE06 perturbation theory, with the ions held, on the structure from r²SCAN", "program": "dft", "known_error": "In our tests of HSE06 on 19 crystals without moments, the electronic permittivity was typically 2% from the measured one, and at worst 35% too low."}, "notes": ["The structure's stability wasn't tested in HSE06.", "The values leave out spin–orbit coupling.", "The remaining notes are on the crystal's structure and ground state.", "In an intermetallic compound, boride, carbide or silicide of a transition metal, the gap in r²SCAN can be too wide as well as too narrow."], "caution": "Some of these results are doubtful; see the notes after them.", "values": {"electronic_permittivity": null, "refractive_index": null, "principal_refractive_indices": null, "birefringence": null, "reflectance_below_the_gap": null, "electronic_polarisability_Å3_per_formula_unit": null, "electronic_permittivity_tensor": null, "born_charges_e": null}, "structure": {"cell": {"a": 5.901, "c": 11.818}, "sites": [["Ti", "8c", 0, 0, 0.2461], ["Ni", "8d", 0.2599, 0.25, 0.125], ["In", "4a", 0, 0, 0], ["Sb", "4b", 0, 0, 0.5]], "relaxed_in": "r²SCAN", "starting_structure": "a calculated one from the Open Quantum Materials Database"}, "ground_state": {"method": "r²SCAN", "program": "dft", "energy_above_hull_meV_per_atom": 0, "magnetic_order": "none"}, "notes_on_the_results": {"notes": ["The numbers that follow are only as calculated, and are too unsure to count as results. The response to a field didn't converge with the k-points of our usual mesh, and no finer one was run.", "Electronic permittivity ε∞, with the ions held: 21.07 in the plane of a and b and 20.81 along c, with a mean of 20.99. Well below the gap and above the vibrations, the mean gives a refractive index of 4.581, and the birefringence is 0.029, with the lower index for a field along c.", "Born charges in e, as means over directions: Ti +3.06 (principal values +2.62, +3.05 and +3.52), Ni −3.97, In +0.54, Sb +1.28.", "Where the gap without exact exchange is narrow or closed, as it is here, HSE06's electronic permittivity can be far off.", "The remaining notes are on the crystal's structure and ground state.", "An estimate puts this formula's other structure higher. It rests on a stored DFT result in the DFT code's r²SCAN."]}, "run_times": {"this_property": ["HSE06 single point (12 atoms, 36 k-points): 23 s on 16 vCPUs (AMD EPYC).", "HSE06 DFPT permittivity and Born charges with their ground state (12 atoms, 36 k-points): 24 min on 16 vCPUs (AMD EPYC).", "Together these used 6.6 vCPU-hours."]}}